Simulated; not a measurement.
{"formula": "IrZnGe", "space_group": "P4/nmm", "property": "plasma frequency and Fermi velocity", "method": {"name": "r²SCAN", "program": "The DFT code and BoltzTraP2 26.3.1", "known_error": "In our tests on 28 metals, its plasma frequencies missed the measured ones by 13% in the median and were mostly too high, most of all in the magnets Fe and FeSn, at 1.7 and 2.6 times the measured."}, "notes": ["BoltzTraP2 interpolated the bands from 205 irreducible k-points. The sums over the Fermi surface are at 300 K, without spin–orbit coupling. The plasma frequency is Drude's, unscreened. All electrons are taken to have one mean free path λ, which isn't calculated. Correlations that make electrons heavier are left out."], "structure": {"origin_choice": 2, "cell": {"a": 4.101, "c": 5.671}, "sites": [["Ir", "2a", 0.75, 0.25, 0], ["Zn", "2c", 0.25, 0.25, 0.3013], ["Ge", "2c", 0.25, 0.25, 0.7338]], "relaxed_in": "r²SCAN", "starting_structure": "a calculated one from the Alexandria database"}, "values": {"plasma_frequency_eV": 4.87, "rms_fermi_velocity_1e5_m_per_s": 6.91, "resistivity_times_mean_free_path_1e-16_ohm_m2": 14.8, "lowest_plasma_frequency_eV": 4.28, "highest_plasma_frequency_eV": 5.14, "resistivity_times_mean_free_path_along_best_axis_1e-16_ohm_m2": 13.6, "resistivity_times_mean_free_path_along_worst_axis_1e-16_ohm_m2": 17.6}, "ground_state": {"method": "r²SCAN", "program": "dft", "energy_above_hull_meV_per_atom": 57, "magnetic_order": "none"}, "notes_on_the_results": {"notes": ["The plasma frequency is 5.14 eV in the ab plane and 4.28 along c, with a root mean square of 4.87. On their own k-mesh, these sums have 0.30 states per eV and atom at the Fermi level.", "The resistivity times λ is 13.6 × 10⁻¹⁶ Ω m² in the ab plane and 17.6 along c, with a harmonic mean of 14.8."]}, "run_times": {"this_property": ["r²SCAN single point with band energies, 3 runs (6 atoms, 490 k-points): from 10 s (bands at 90 k-points) to 23 s (bands at 320 k-points) on 4 vCPUs (AMD EPYC), summing to 44 s.", "BoltzTraP2, band interpolation and Boltzmann transport, 2 runs (6 atoms, 2 bands): 7 s (90 irreducible k-points) and 8 s (205 irreducible k-points) on 4 vCPUs (AMD EPYC).", "Together these used 3.9 vCPU-minutes."]}}